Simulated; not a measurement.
{"material": "amorphous Mg₀.₈Ga₀.₂O₁.₁ on monolayer WSe₂", "family": "amorphous insulators on monolayer channels", "design": {"channel": "WSe2", "host": "Mg", "guest": "Ga", "share": 0.2, "nitrogen": 0}, "what": "one periodic stack of amorphous Mg₀.₈Ga₀.₂O₁.₁ and monolayer WSe₂, with two interfaces", "formula": "Ga14Mg56W12H8O81Se24", "method": "A stack is periodic, with one perfect trigonal prismatic sheet of 12 formula units between the two faces of a film of the insulator. The film was melted and quenched alone by the learned potential PET-MAD, with every mass set to 25 u, and four hydrogens on each face, which extra anions balance (two H₂O in an oxide). Restraints kept it within 21 Å, the anions apart, and each hydrogen on an anion near its face. That potential, with D3's dispersion, laid the sheet on the film and set the stack's height. Then r²SCAN+rVV10 relaxed its atoms for up to about eight steps at Γ, and r²SCAN at one other k-point lined up the sheet and the film's middle by the potentials at their atoms. The insulator's edges are medians over 6 cells of the glass alone, which PET-MAD quenched and r²SCAN relaxed. They are from PBE0 with 1/ε∞ of exact exchange, in one snapshot of PET-MAD's zero-point and 300 K vibrations. The sheet is cut from the 2H crystal, as r²SCAN+rVV10 relaxes that. Its edges are the free sheet's in HSE06, each moved as spin–orbit coupling moves r²SCAN's. The code is our DFT code, but for the crystal, the spin–orbit shifts and the glass's ε∞, which are VASP's.", "check_against_measurements": {"summary": "This method failed its check, against 20 barriers for holes by photoemission on MoS₂ and WS₂ of one or more layers. A change of insulator was 1.31 eV off (root mean square), where 0.5 was allowed and predicting no change gives 1.28. The values were 1.0 eV off, and the worst, one each of TiO₂ and ZnO, 2.5 eV. Three changes of channel on silica were 0.95 eV off, against 0.57. Six conduction edges by internal photoemission were from 0.4 eV too low to 1.4 eV too high. These figures are from before hydrogen was tethered to the anions in the melt. The channel's gap, which the barrier for electrons subtracts, is unchecked, as are the density, the permittivity and the bonds.", "properties": {}}, "caveats": ["The barriers rest on the dipoles of the film's faces, which the potential and the assumed amount of hydrogen set, and the standard errors leave that out. The potential feels no long-range field, and nothing keeps a film unpolarised. So a stack's barriers are for the film's middle, between faces whose own can differ by 2 eV. An insulator that is grown on a sheet may meet it quite differently, and its screening of the sheet's gap isn't included.", "A stack has a gap if r²SCAN gives it over 0.3 eV at its one k-point. The others are averaged in, and the mean is unsound if they are the majority.", "By our own rule, a cell is partly crystallised if its cations' strongest Bragg peak is over half a perfect crystal's. Glassy ones have 0.15 to 0.4 of it, and some lie between.", "The hybrid's gaps of these glasses can miss those of real films by about 2 eV either way. Silica's is 9.9 eV against a measured 8.9 (Afanas'ev and Stesmans, 2000).", "The quick quench leaves defects in some films, such as molecules of water, or silicon with under four anions."], "this_stack": {"electron_barrier_ev": 1.155, "hole_barrier_ev": 2.42, "r2scan_gap_at_one_k_point_ev": 2.24}, "mean_of_all_stacks": {"electron_barrier_ev": 1.534, "hole_barrier_ev": 2.04, "percent_with_a_gap": 100.0}, "partly_crystallised": false, "strongest_bragg_peak_of_the_cations": 0.19, "closest_pair_across_without_hydrogen": {"atoms": "Se–O", "angstrom": 2.99}, "hydrogens_on_no_anion": 0, "oxygens_with_two_or_more_hydrogens": 0, "quench_ps": 15.6, "structure_from_learned_potential": {"lattice_angstrom": [[11.424, 0.0, 0.0], [-5.712, 9.894, 0.0], [0.0, 0.0, 25.811]], "sites_fractional": [["W", 0.1766, 0.6722, 0.0656], ["Se", 0.841, 0.3379, 0.0002], ["Se", 0.841, 0.3378, 0.1297], ["W", 0.3432, 0.006, 0.065], ["Se", 0.0089, 0.6705, 0.0023], ["Se", 0.007, 0.6705, 0.1293], ["W", 0.176, 0.1721, 0.0642], ["Se", 0.8422, 0.8387, 0.0006], ["Se", 0.8408, 0.8376, 0.129], ["W", 0.342, 0.5054, 0.0647], ["Se", 0.0082, 0.1718, 0.0003], ["Se", 0.0099, 0.1731, 0.1282], ["W", 0.509, 0.8384, 0.0652], ["Se", 0.1754, 0.5059, 0.0006], ["Se", 0.175, 0.5051, 0.1291], ["W", 0.508, 0.3372, 0.0639], ["Se", 0.175, 0.0039, 0.0003], ["Se", 0.1765, 0.0067, 0.1286], ["W", 0.6739, 0.6712, 0.0643], ["Se", 0.3417, 0.3387, 0.9996], ["Se", 0.3427, 0.3382, 0.1286], ["W", 0.8415, 0.0051, 0.0647], ["Se", 0.508, 0.6721, 0.0001], ["Se", 0.508, 0.671, 0.1294], ["W", 0.6747, 0.1715, 0.0648], ["Se", 0.3431, 0.839, 0.0014], ["Se", 0.3426, 0.8392, 0.1299], ["W", 0.8392, 0.5028, 0.0652], ["Se", 0.5086, 0.1706, 0.9997], ["Se", 0.5092, 0.1727, 0.1293], ["W", 0.0086, 0.8389, 0.0652], ["Se", 0.6754, 0.505, 0.9998], ["Se", 0.672, 0.5038, 0.1282], ["W", 0.0079, 0.339, 0.0646], ["Se", 0.675, 0.0045, 0.0002], ["Se", 0.6755, 0.0055, 0.1295], ["O", 0.8228, 0.553, 0.7069], ["Mg", 0.7468, 0.7696, 0.4641], ["Mg", 0.8091, 0.3674, 0.4553], ["O", 0.8382, 0.5376, 0.4262], ["Mg", 0.7932, 0.0952, 0.2962], ["Mg", 0.8094, 0.4282, 0.2873], ["O", 0.6444, 0.9425, 0.3321], ["O", 0.0599, 0.4078, 0.761], ["O", 0.758, 0.2546, 0.7228], ["O", 0.2412, 0.7341, 0.8849], ["O", 0.4878, 0.8616, 0.6116], ["O", 0.3764, 0.6951, 0.692], ["Mg", 0.778, 0.7299, 0.7121], ["Mg", 0.0609, 0.3763, 0.4868], ["Mg", 0.0926, 0.2987, 0.702], ["Mg", 0.0227, 0.7024, 0.442], ["O", 0.1386, 0.0272, 0.5135], ["O", 0.2149, 0.9429, 0.8135], ["Mg", 0.6746, 0.678, 0.5667], ["Mg", 0.5516, 0.7351, 0.659], ["O", 0.4681, 0.166, 0.8016], ["O", 0.489, 0.6229, 0.5935], ["Mg", 0.4065, 0.4848, 0.4902], ["O", 0.7746, 0.3626, 0.6244], ["O", 0.8277, 0.1034, 0.8045], ["Mg", 0.985, 0.9691, 0.2812], ["O", 0.4427, 0.4605, 0.2908], ["Mg", 0.8459, 0.8091, 0.8521], ["Mg", 0.3228, 0.0748, 0.2943], ["O", 0.5938, 0.5928, 0.6854], ["Mg", 0.2822, 0.6977, 0.4545], ["O", 0.4317, 0.5406, 0.7812], ["O", 0.7411, 0.8678, 0.6768], ["Mg", 0.2359, 0.4428, 0.7951], ["O", 0.6584, 0.4241, 0.3354], ["O", 0.4194, 0.1552, 0.3596], ["O", 0.5007, 0.3345, 0.7262], ["Ga", 0.1009, 0.6524, 0.5523], ["O", 0.7918, 0.4052, 0.8066], ["O", 0.1421, 0.8655, 0.3965], ["Mg", 0.1481, 0.7264, 0.334], ["Mg", 0.4654, 0.2719, 0.5504], ["O", 0.4539, 0.402, 0.4248], ["O", 0.2739, 0.6407, 0.8032], ["O", 0.2598, 0.098, 0.703], ["Mg", 0.9805, 0.8778, 0.5491], ["Mg", 0.8011, 0.1341, 0.3994], ["Mg", 0.7872, 0.4657, 0.56], ["Mg", 0.2667, 0.965, 0.5171], ["Ga", 0.5657, 0.9062, 0.4603], ["Mg", 0.8137, 0.0405, 0.5131], ["Ga", 0.4448, 0.4663, 0.7205], ["O", 0.7583, 0.1141, 0.6113], ["Mg", 0.2956, 0.5166, 0.2917], ["O", 0.4909, 0.3334, 0.6229], ["Ga", 0.3324, 0.9684, 0.3915], ["Mg", 0.074, 0.0287, 0.6773], ["O", 0.2487, 0.5009, 0.4681], ["O", 0.7393, 0.9418, 0.4409], ["O", 0.1394, 0.3731, 0.3418], ["O", 0.94, 0.3179, 0.4276], ["O", 0.64, 0.0445, 0.509], ["O", 0.61, 0.5992, 0.4996], ["O", 0.9315, 0.8058, 0.471], ["Mg", 0.2403, 0.5056, 0.3942], ["O", 0.8044, 0.2715, 0.3201], ["O", 0.364, 0.0832, 0.4524], ["Ga", 0.4237, 0.7517, 0.7595], ["Mg", 0.8903, 0.6902, 0.2609], ["Mg", 0.98, 0.7001, 0.6541], ["Ga", 0.1001, 0.1959, 0.3503], ["O", 0.6819, 0.8031, 0.869], ["O", 0.0627, 0.7705, 0.586], ["Mg", 0.1135, 0.7847, 0.8614], ["O", 0.4249, 0.875, 0.4154], ["O", 0.983, 0.2144, 0.5317], ["O", 0.2009, 0.2598, 0.7919], ["O", 0.6478, 0.3517, 0.506], ["O", 0.3263, 0.3322, 0.544], ["O", 0.4386, 0.236, 0.2506], ["Mg", 0.2977, 0.287, 0.2541], ["O", 0.8917, 0.0548, 0.2448], ["O", 0.9775, 0.1082, 0.7154], ["O", 0.791, 0.8769, 0.5506], ["Ga", 0.568, 0.4097, 0.2713], ["O", 0.8543, 0.7928, 0.3138], ["O", 0.4406, 0.0894, 0.5494], ["Mg", 0.812, 0.623, 0.3609], ["Mg", 0.5533, 0.1504, 0.4821], ["O", 0.4896, 0.9419, 0.8528], ["O", 0.4515, 0.7525, 0.4977], ["O", 0.3277, 0.9082, 0.3222], ["Ga", 0.4227, 0.1977, 0.6723], ["Mg", 0.3995, 0.8872, 0.6724], ["O", 0.5088, 0.0952, 0.6595], ["O", 0.9752, 0.9396, 0.805], ["Mg", 0.8706, 0.2891, 0.7863], ["O", 0.0518, 0.8619, 0.2417], ["Mg", 0.9236, 0.2993, 0.5866], ["O", 0.1715, 0.1606, 0.4091], ["Mg", 0.7817, 0.992, 0.7361], ["Mg", 0.2024, 0.5547, 0.6543], ["O", 0.3866, 0.8918, 0.7472], ["O", 0.952, 0.7579, 0.8938], ["Mg", 0.8375, 0.9857, 0.6187], ["O", 0.1793, 0.7611, 0.4946], ["Ga", 0.6979, 0.1956, 0.658], ["Mg", 0.4481, 0.82, 0.3385], ["O", 0.9149, 0.0786, 0.3513], ["O", 0.6055, 0.8372, 0.772], ["O", 0.2127, 0.3874, 0.2326], ["Ga", 0.412, 0.7187, 0.5662], ["Mg", 0.7507, 0.857, 0.3569], ["Mg", 0.118, 0.6076, 0.7576], ["O", 0.9595, 0.4701, 0.5329], ["O", 0.4023, 0.6275, 0.3565], ["Mg", 0.3838, 0.4282, 0.6107], ["O", 0.0238, 0.6906, 0.7933], ["O", 0.6835, 0.6725, 0.3952], ["O", 0.0283, 0.0393, 0.6071], ["O", 0.139, 0.6081, 0.3955], ["Mg", 0.6223, 0.2426, 0.3567], ["O", 0.7589, 0.672, 0.7899], ["Ga", 0.062, 0.8674, 0.7695], ["Mg", 0.5641, 0.034, 0.5779], ["Mg", 0.6694, 0.4774, 0.6559], ["Mg", 0.5987, 0.6794, 0.8117], ["O", 0.2304, 0.6193, 0.5818], ["O", 0.9531, 0.5969, 0.315], ["O", 0.779, 0.6068, 0.6008], ["O", 0.9902, 0.8392, 0.7036], ["O", 0.1696, 0.1298, 0.2975], ["O", 0.0316, 0.3731, 0.6478], ["Mg", 0.3155, 0.1836, 0.7756], ["O", 0.6679, 0.1943, 0.4211], ["Mg", 0.6269, 0.2929, 0.767], ["Ga", 0.839, 0.5686, 0.7801], ["O", 0.0859, 0.6215, 0.6848], ["Mg", 0.6675, 0.9494, 0.8396], ["O", 0.7364, 0.5088, 0.2398], ["Mg", 0.0125, 0.1197, 0.7924], ["Mg", 0.9891, 0.4287, 0.3629], ["Mg", 0.1318, 0.1708, 0.5502], ["Ga", 0.3952, 0.9881, 0.8047], ["O", 0.2434, 0.6558, 0.2831], ["Mg", 0.6522, 0.4954, 0.4517], ["Mg", 0.5127, 0.5399, 0.3623], ["Mg", 0.0837, 0.9741, 0.4413], ["Mg", 0.9168, 0.4369, 0.6839], ["Ga", 0.3542, 0.2201, 0.4128], ["O", 0.2903, 0.4096, 0.6784], ["H", 0.1163, 0.341, 0.2293], ["H", 0.2283, 0.6754, 0.2484], ["H", 0.8723, 0.0407, 0.2086], ["H", 0.0937, 0.8873, 0.2082], ["H", 0.4233, 0.8741, 0.8761], ["H", 0.2338, 0.6866, 0.9165], ["H", 0.9153, 0.702, 0.9239], ["H", 0.2673, 0.6794, 0.8392]]}, "structure_after_r2scan": {"lattice_angstrom": [[11.424, 0.0, 0.0], [-5.712, 9.894, 0.0], [0.0, 0.0, 25.811]], "sites_fractional": [["W", 0.2254, 0.7188, 0.0617], ["Se", 0.8903, 0.3852, 0.9963], ["Se", 0.8892, 0.3852, 0.1261], ["W", 0.3911, 0.0526, 0.0616], ["Se", 0.0592, 0.7192, 0.9978], ["Se", 0.0566, 0.7172, 0.1254], ["W", 0.2233, 0.2188, 0.0614], ["Se", 0.8909, 0.8863, 0.9957], ["Se", 0.8884, 0.8843, 0.1251], ["W", 0.3909, 0.552, 0.0616], ["Se", 0.0572, 0.2191, 0.9964], ["Se", 0.0556, 0.2176, 0.1257], ["W", 0.5565, 0.8844, 0.0611], ["Se", 0.2239, 0.551, 0.9972], ["Se", 0.224, 0.5518, 0.1264], ["W", 0.557, 0.3847, 0.061], ["Se", 0.224, 0.0521, 0.9967], ["Se", 0.2237, 0.0522, 0.1262], ["W", 0.7228, 0.7191, 0.0598], ["Se", 0.3899, 0.3851, 0.9966], ["Se", 0.3914, 0.3853, 0.126], ["W", 0.8899, 0.0518, 0.0606], ["Se", 0.5552, 0.7181, 0.9957], ["Se", 0.5579, 0.7186, 0.1259], ["W", 0.723, 0.2188, 0.0609], ["Se", 0.3909, 0.8861, 0.9969], ["Se", 0.3912, 0.8857, 0.1265], ["W", 0.8893, 0.5513, 0.0609], ["Se", 0.5564, 0.2179, 0.9961], ["Se", 0.5578, 0.2196, 0.1264], ["W", 0.0565, 0.8857, 0.0612], ["Se", 0.7227, 0.5512, 0.9958], ["Se", 0.7233, 0.5536, 0.1248], ["W", 0.0564, 0.3851, 0.0615], ["Se", 0.7227, 0.0514, 0.996], ["Se", 0.7229, 0.0519, 0.1253], ["O", 0.8157, 0.5478, 0.7067], ["Mg", 0.732, 0.7572, 0.462], ["Mg", 0.7966, 0.3551, 0.4553], ["O", 0.8256, 0.5253, 0.4262], ["Mg", 0.7784, 0.0809, 0.2958], ["Mg", 0.7972, 0.4148, 0.2864], ["O", 0.6279, 0.9232, 0.3285], ["O", 0.0529, 0.3988, 0.7638], ["O", 0.7494, 0.2452, 0.7241], ["O", 0.2341, 0.7262, 0.8879], ["O", 0.476, 0.8519, 0.6129], ["O", 0.3696, 0.6868, 0.694], ["Mg", 0.7685, 0.7233, 0.7136], ["Mg", 0.0472, 0.3653, 0.4884], ["Mg", 0.0814, 0.2905, 0.704], ["Mg", 0.0079, 0.6908, 0.4434], ["O", 0.1244, 0.0136, 0.5144], ["O", 0.2068, 0.9284, 0.818], ["Mg", 0.6587, 0.6674, 0.5649], ["Mg", 0.5425, 0.7269, 0.6592], ["O", 0.4601, 0.1569, 0.8039], ["O", 0.4754, 0.6121, 0.5943], ["Mg", 0.391, 0.4695, 0.4903], ["O", 0.7628, 0.3548, 0.626], ["O", 0.8193, 0.0956, 0.8074], ["Mg", 0.971, 0.9569, 0.278], ["O", 0.4311, 0.4471, 0.2922], ["Mg", 0.8379, 0.798, 0.8547], ["Mg", 0.3102, 0.0639, 0.2945], ["O", 0.5859, 0.5856, 0.6863], ["Mg", 0.2691, 0.686, 0.4543], ["O", 0.4238, 0.5339, 0.7825], ["O", 0.7314, 0.8619, 0.6788], ["Mg", 0.229, 0.4337, 0.7984], ["O", 0.6486, 0.4109, 0.3342], ["O", 0.4068, 0.1452, 0.3594], ["O", 0.4893, 0.3259, 0.7292], ["Ga", 0.0886, 0.6405, 0.5537], ["O", 0.7838, 0.3986, 0.807], ["O", 0.1287, 0.8527, 0.398], ["Mg", 0.1359, 0.7144, 0.335], ["Mg", 0.4534, 0.2603, 0.5523], ["O", 0.4412, 0.3882, 0.4255], ["O", 0.267, 0.6328, 0.8057], ["O", 0.2494, 0.0901, 0.7063], ["Mg", 0.9657, 0.8633, 0.5503], ["Mg", 0.7905, 0.1225, 0.4003], ["Mg", 0.7757, 0.4547, 0.5604], ["Mg", 0.2549, 0.9543, 0.5169], ["Ga", 0.5515, 0.8957, 0.4603], ["Mg", 0.8002, 0.0284, 0.5133], ["Ga", 0.4369, 0.4603, 0.7214], ["O", 0.7461, 0.1055, 0.6124], ["Mg", 0.2885, 0.5073, 0.2923], ["O", 0.4781, 0.323, 0.625], ["Ga", 0.3192, 0.9562, 0.3914], ["Mg", 0.0636, 0.0211, 0.68], ["O", 0.2348, 0.4883, 0.4692], ["O", 0.7246, 0.9299, 0.4406], ["O", 0.1261, 0.3596, 0.3406], ["O", 0.9287, 0.3062, 0.4282], ["O", 0.6276, 0.0343, 0.5092], ["O", 0.5937, 0.5893, 0.498], ["O", 0.9161, 0.7933, 0.4716], ["Mg", 0.2252, 0.4891, 0.395], ["O", 0.7916, 0.2581, 0.32], ["O", 0.3516, 0.071, 0.4525], ["Ga", 0.4166, 0.7428, 0.7615], ["Mg", 0.8772, 0.6766, 0.2598], ["Mg", 0.9804, 0.6966, 0.6588], ["Ga", 0.0847, 0.1814, 0.3498], ["O", 0.6748, 0.7936, 0.8721], ["O", 0.047, 0.7551, 0.5883], ["Mg", 0.1014, 0.7688, 0.864], ["O", 0.4117, 0.8633, 0.4145], ["O", 0.9696, 0.2017, 0.5328], ["O", 0.1944, 0.2515, 0.7971], ["O", 0.6356, 0.3398, 0.5065], ["O", 0.3136, 0.3197, 0.5453], ["O", 0.4244, 0.2235, 0.2492], ["Mg", 0.2851, 0.2764, 0.2554], ["O", 0.8803, 0.0469, 0.2431], ["O", 0.9699, 0.1005, 0.7195], ["O", 0.778, 0.8672, 0.552], ["Ga", 0.5554, 0.3965, 0.271], ["O", 0.8427, 0.7809, 0.3118], ["O", 0.4281, 0.078, 0.5504], ["Mg", 0.7996, 0.609, 0.3602], ["Mg", 0.5406, 0.1397, 0.4824], ["O", 0.4838, 0.9352, 0.8557], ["O", 0.4362, 0.7454, 0.4989], ["O", 0.3106, 0.8978, 0.3218], ["Ga", 0.412, 0.1892, 0.675], ["Mg", 0.3923, 0.8793, 0.6749], ["O", 0.498, 0.087, 0.6625], ["O", 0.9712, 0.9321, 0.8101], ["Mg", 0.8626, 0.2808, 0.7881], ["O", 0.0315, 0.8481, 0.2366], ["Mg", 0.9127, 0.2892, 0.5879], ["O", 0.1575, 0.1475, 0.4087], ["Mg", 0.7729, 0.9863, 0.7383], ["Mg", 0.1943, 0.5454, 0.6563], ["O", 0.3799, 0.8839, 0.7497], ["O", 0.9333, 0.7301, 0.8953], ["Mg", 0.8257, 0.9764, 0.6194], ["O", 0.1653, 0.7481, 0.4957], ["Ga", 0.6865, 0.1873, 0.6591], ["Mg", 0.4308, 0.8026, 0.3364], ["O", 0.8995, 0.0652, 0.3512], ["O", 0.5984, 0.8297, 0.7749], ["O", 0.2121, 0.3853, 0.2301], ["Ga", 0.3988, 0.7088, 0.5671], ["Mg", 0.7366, 0.8426, 0.3545], ["Mg", 0.1102, 0.5977, 0.7604], ["O", 0.9477, 0.4576, 0.5341], ["O", 0.3886, 0.6117, 0.359], ["Mg", 0.3711, 0.4176, 0.6118], ["O", 0.015, 0.681, 0.7946], ["O", 0.6732, 0.6603, 0.3937], ["O", 0.0168, 0.0286, 0.6094], ["O", 0.1264, 0.5944, 0.3948], ["Mg", 0.6094, 0.2298, 0.3568], ["O", 0.7505, 0.6646, 0.7912], ["Ga", 0.057, 0.8612, 0.773], ["Mg", 0.5528, 0.0231, 0.5783], ["Mg", 0.6612, 0.4712, 0.6554], ["Mg", 0.5906, 0.6711, 0.8141], ["O", 0.2183, 0.6094, 0.5838], ["O", 0.9425, 0.5844, 0.3131], ["O", 0.7589, 0.593, 0.598], ["O", 0.9831, 0.8331, 0.7074], ["O", 0.1546, 0.1163, 0.2966], ["O", 0.0202, 0.3638, 0.6494], ["Mg", 0.312, 0.1818, 0.7778], ["O", 0.6557, 0.1824, 0.4211], ["Mg", 0.6178, 0.2831, 0.7685], ["Ga", 0.8309, 0.562, 0.78], ["O", 0.0793, 0.6119, 0.6879], ["Mg", 0.6603, 0.9405, 0.8423], ["O", 0.7224, 0.4936, 0.2378], ["Mg", 0.0055, 0.1115, 0.7962], ["Mg", 0.9759, 0.4142, 0.3627], ["Mg", 0.1188, 0.1577, 0.5515], ["Ga", 0.3867, 0.9786, 0.8077], ["O", 0.2554, 0.6599, 0.2845], ["Mg", 0.6393, 0.483, 0.4525], ["Mg", 0.4994, 0.5264, 0.3638], ["Mg", 0.0692, 0.9615, 0.442], ["Mg", 0.9062, 0.429, 0.6847], ["Ga", 0.3405, 0.2068, 0.413], ["O", 0.2803, 0.4016, 0.6803], ["H", 0.1162, 0.3421, 0.2248], ["H", 0.2501, 0.6937, 0.251], ["H", 0.8544, 0.0301, 0.2074], ["H", 0.0816, 0.8726, 0.2049], ["H", 0.4181, 0.8673, 0.8792], ["H", 0.2246, 0.6714, 0.9176], ["H", 0.8805, 0.65, 0.9155], ["H", 0.2615, 0.6722, 0.8412]]}, "definitions": "The barrier for holes is the channel's valence edge less the insulator's, and that for electrons is the insulator's conduction edge less the channel's. By our own rule, the glass's valence edge passes over one filled level for every 20 anions, which in oxides usually puts it 0.2 to 0.7 eV under the highest, and with nitrogen can put it further. Its conduction edge passes over up to as many empty levels that are spread over fewer than ten atoms.", "run_times": ["r²SCAN and HSE06 on the channel in our DFT code, 2 runs (3 to 12 atoms): 24 to 45 s each on 16 vCPUs (AMD EPYC, Intel Xeon).", "melt, quench and vibrations of the glass with PET-MAD, 6 runs (126 atoms): 2,726 to 3,379 s each on 4 vCPUs (AMD EPYC).", "r²SCAN relaxation of the glass in our DFT code, 6 runs (126 atoms): 96 to 227 s each on 16 vCPUs (AMD EPYC).", "levels of the glass in our DFT code, once with HSE06 and twice with dielectric-dependent PBE0, 6 runs (126 atoms): 321 to 551 s each on 16 vCPUs (AMD EPYC).", "melt and quench of the film with PET-MAD, 16 runs (159 atoms): 1,903 to 3,832 s each on 4 vCPUs (AMD EPYC).", "relaxation of the sheet on the film with PET-MAD and D3, 16 runs (195 atoms): 452 to 760 s each on 4 vCPUs (AMD EPYC).", "r²SCAN+rVV10 relaxation of the stack in our DFT code, 16 runs (195 atoms): 82 to 324 s each on 16 vCPUs (AMD EPYC, Intel Xeon)."]}